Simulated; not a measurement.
{"formula": "TbMn2Si2", "space_group": "I4/mmm", "property": "optical response and colour of a metal", "method": {"name": "r²SCAN", "program": "our DFT code", "known_error": "In our tests on 21 metals, its reflectance near 633 nm missed the measured one by 4 percentage points in the median, but by 19 to 28 in copper, TiN and AuAl₂, and in an earlier test by 38 in VN."}, "notes": ["The spectrum is that of independent particles, without local fields or spin–orbit coupling. The free electrons' damping isn't calculated, but taken as 0.1 eV. The transitions between bands are smeared by 0.1 eV, and their lifetimes, which would smooth peaks and dips, are left out.", "A reflectance is a flat surface's at normal incidence, and the colour is that of its mirror reflection in daylight. They and ε are means over polarisations. The film is free-standing and has that mean ε, and the sunlight is AM1.5G. The sphere is far smaller than the wavelength, and a value for a range is a mean over photon energy.", "These are the figures of the magnetic order that is given, and can change much with that order. The plasma energy and colour can be far off if the moments are false. Its magnetic order, with its orbitals, has less symmetry than the structure, and so adds to any difference between polarisations. Domains, or warmth, would average that part out. The 4f electrons of Tb are held in the core, so every transition from or to them is missing.", "The lowest plasmon is taken as the first energy at which ε₁ rises through zero with an ε₂ under 2, or under 5 if that zero is sharp. The strongest peak of energy loss can lie far higher. Over 8 eV ε₁ often grazes zero, so the plasmon can be many eV wide, and another zero could have counted. Its energy hasn't been tested against measurement.", "The remaining notes are on the crystal's structure and ground state.", "Tb is calculated as trivalent, with its 4f electrons held in the core, so their moment and levels are left out. Its PAW file is pslibrary's, regenerated with an added f projector that was set by agreement with VASP.", "r²SCAN can give a metal moments that are too large, or that the real one lacks, and can choose the wrong order.", "r²SCAN's large moments on Mn made several metals' volumes over 5% too large in our tests."], "caution": "The crystal's structure or ground state is in some doubt; see the notes after the results.", "structure": {"cell": {"a": 3.967, "c": 10.567}, "sites": [["Tb", "2a", 0, 0, 0], ["Mn", "4d", 0, 0.5, 0.25], ["Si", "4e", 0, 0, 0.3862]], "relaxed_in": "r²SCAN", "starting_structure": "a calculated one from the Materials Project"}, "values": {"unscreened_plasma_energy_of_free_electrons_eV": 2.31, "polarisation_of_plasmon_and_onset": "across c", "lowest_plasmon_eV": 17.34, "interband_onset_eV": null, "reflectance_percent": {"450 nm": 44, "550 nm": 48, "633 nm": 50, "650 nm": 51}, "permittivity_at_633_nm": {"ε1": 2.5, "ε2": 18}, "interband_ε2": {"0.5 eV": 42, "0.75 eV": 26, "1 eV": 26, "1.25 eV": 23, "1.5 eV": 22, "2 eV": 17, "3 eV": 13, "5 eV": 9.1}, "colour_CIELAB": {"L*": 75, "a*": -1, "b*": 4, "C*": 4}, "sunlight_absorbed_by_an_opaque_piece_percent": 49, "daylight_through_a_10_nm_film_percent": 27, "width_of_hyperbolic_range_eV": null, "absorption_of_a_small_sphere_in_water_um2_per_um3": {"400 to 700 nm": 15, "700 to 1350 nm": 5.4}, "mean_interband_ε2_from_800_to_2500_nm": 26}, "ground_state": {"method": "r²SCAN", "program": "our DFT code", "energy_above_hull_meV_per_atom": 0, "magnetic_order_without_4f_moments": "antiferromagnetic"}, "notes_on_the_results": {"notes": ["The free electrons' plasma energy is 2.31 eV (2.5 across c and 1.9 along c). The plasmon is given for light polarised across c, where the crystal conducts best. That polarisation's ε₁ first rises through zero at 0.81 eV, but with an ε₂ of 24 that is too damped to count as a plasmon. The lowest zero that is sharp, or has little loss, is the plasmon at 17.34 eV.", "For light polarised across c, the ε₂ of the transitions between bands is already over 1 at 0.3 eV, the lowest energy that is looked at, so no onset is given. A clear window, in which it stays under 1 just above the plasmon, is looked for only where the plasmon lies under 5 eV.", "At 633 nm, by axis, ε is 2.9 + 16i across c and 1.6 + 23i along c. Depending on the polarisation, the reflectance runs from 44 to 55%, a contrast of 11 points.", "The absorption of a small sphere of it in water has no strong, clear peak between 0.5 and 5 eV, but rises to 47 μm² per μm³ by 5 eV. The sphere's plasmon needs ε₁ near −3.5 and a small ε₂.", "From 5.39 eV to 6.15 eV, ε₁ is negative for one polarisation and positive for another, and that is the widest of several such stretches. But to count as hyperbolic it has to be larger in size than ε₂ in both, and no such range is 0.05 eV wide. Within that stretch it comes nearest at 5.66 eV, where ε is 0.25 + 8.9i across c and −0.33 + 9.3i along c.", "The order of its spins splits polarisations that the structure makes alike, so its contrast between polarisations and any hyperbolic range may owe something to that order, and aren't given as values.", "The remaining notes are on the crystal's structure and ground state.", "In its magnetic order, a distortion strains the crystal by up to 0.4% and shifts atoms by up to 0.01 Å, which is averaged out in the structure that is given."]}, "run_times": {"this_property": ["Our DFT code, r²SCAN single point with independent-particle optics (10 atoms, 600 k-points, 80 empty bands, spin-polarised): 14 min on 16 vCPUs (AMD EPYC)."]}}